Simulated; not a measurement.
{"formula": "La2NiIrZn4", "space_group": "Amm2", "property": "surface energy and work function", "of": {"face": "(0 1 0)", "termination": "La2NiIrZn4, with La2NiIrZn4 at 2.03 Å beneath it as cut"}, "method": {"name": "r²SCAN on a slab", "program": "dft", "known_error": "In our r²SCAN tests, work functions were 0.2 eV too low on average and up to 0.7 (37 faces of 16 crystals), and five elements' mean surface energies within 21% of measurement; compounds' are untested."}, "notes": ["The slab has no spin, so any moment that Ni would take up at the face is left out.", "The surface stress is rough: in our test on one face of a metal, it went from 0.8 to 1.9 N/m with the mesh and the thickness.", "The cut breaks 21.1 La–Zn (3.19 to 3.40 Å), 5.3 Ir–Zn (2.62 Å), 5.3 Ni–Zn (2.54 Å), 5.3 Zn–Zn (2.78 Å), 2.6 La–Ir (3.02 Å) and 2.6 La–Ni (3.06 Å) bonds per nm², for the two new faces together.", "The slab is bare and stoichiometric. A learned potential (PET-OMat) chose its cut and starting positions, from which r²SCAN relaxed it. A reconstruction may have been missed, and no other thickness was tried.", "The values leave out spin–orbit coupling."], "values": {"surface_energy_J_per_m2": 1.25, "work_function_eV": 3.42, "tensile_surface_stress_averaged_over_directions_N_per_m": 1.2, "outer_atoms_move_out_from_slab_middle_A": {"La": -0.04, "Ni": -0.19, "Zn": -0.07, "Ir": -0.19}}, "structure": {"cell": {"a": 7.626, "b": 4.051, "c": 9.928}, "sites": [["La", "2a", 0, 0, 0], ["La", "2b", 0.5, 0, 0.1167], ["Ni", "2a", 0, 0, 0.2688], ["Ir", "2b", 0.5, 0, 0.8418], ["Zn", "4c", 0.1902, 0, 0.7181], ["Zn", "4c", 0.2916, 0, 0.3929]], "relaxed_in": "r²SCAN", "starting_structure": "a calculated one from the Open Quantum Materials Database", "slab": {"atoms": 48, "thickness_A": 12.2, "surface_cell": {"a": 7.63, "b": 9.93, "gamma": 90.0}}}, "ground_state": {"method": "r²SCAN", "program": "dft", "energy_above_hull_meV_per_atom": 10, "magnetic_order": "none"}, "run_times": {"this_property": ["The learned potential PET-OMat, first guess at the structure, which DFT may not use (8 atoms): 9 s on 4 vCPUs (AMD EPYC).", "The learned potential PET-OMat, screening and relaxations of candidate slabs, 3 runs (at most 112 atoms): from 45 s (1 face) to 4.3 min (13 faces) on 16 vCPUs (AMD EPYC), summing to 5.9 min.", "r²SCAN relaxation in a fixed cell, 4 runs (cell with vacuum): from 63 s (16 atoms, 81 k-points, 5 steps) to 3.8 min (32 atoms, 35 k-points, 6 steps) on 16 vCPUs, summing to 7.2 min.", "r²SCAN single point, 8 runs: from 17 s (8 atoms, 1,568 k-points) to 3.8 min (48 atoms, 48 k-points, cell with vacuum) on 16 vCPUs, summing to 13 min.", "Together these used 6.9 vCPU-hours.", "These runs were for 4 cuts of its faces together."]}}